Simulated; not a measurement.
{"formula": "K5Se3", "space_group": "I4/m", "property": "orbital make-up of the electronic states", "method": {"name": "r²SCAN+rVV10, with Löwdin's projections of the states", "program": "our DFT code", "known_error": "In our tests on 61 crystals, our DFT code and VASP agreed within 0.05 eV on a centre and 1 point on a share nine times in ten, but another choice of orbitals often changes a share by 10 to 60% of itself, and typically moves a centre by 0.1 eV, or by 0.3 for an early metal's d and 0.7 for a metal's p."}, "notes": ["Our DFT code projects the states on free atoms' orbitals, made orthogonal by Löwdin's method, and our own script averages over energy, so counts and shares are approximate.", "A shell's centre is the mean energy of the middle 80% of its filled states, over all its element's atoms, and its marks are the means around their 10% and 90% points. Its count includes its share of the bonds, so a formally empty shell has one too.", "Energies are from the valence-band top, and states are counted down to −17 eV. A shell may have gaps between its marks, so its centre is a mean and needn't be a level. Weight in a distant band can pull a mark far out, and the centre too.", "The shares of the highest filled and the lowest empty state are means over any states that are degenerate with them. Those within 0.3 eV can differ, since a flatter band nearby can outweigh that state.", "The rest of the states lies in shells that aren't named, such as most elements' outer s, or in no orbital, as between the atoms. Most metals' empty p shells aren't projected on, so their neighbours' counts and shares take in part of that weight.", "These states are calculated without spin–orbit coupling, which would split Se 4p."], "caution": "The crystal's structure or ground state is in some doubt; see the notes after the results.", "values": {"filled_shells": {"K 3p": {"electrons_per_atom": 6.0, "centre_eV": -13.62, "lower_mark_eV": -13.9, "upper_mark_eV": -13.4}, "Se 4p": {"electrons_per_atom": 5.2, "centre_eV": -0.84, "lower_mark_eV": -3.0, "upper_mark_eV": -0.2}}, "shares_within_0.3_eV_of_the_valence_band_top_percent": {"Se 4p": 95, "the rest": 5}, "shares_within_0.3_eV_of_the_conduction_band_bottom_percent": {"Se 4p": 81, "the rest": 19}, "shares_of_the_highest_filled_state_percent": {"Se 4p": 97, "the rest": 3}, "shares_of_the_lowest_empty_state_percent": {"Se 4p": 81, "the rest": 19}}, "structure": {"cell": {"a": 12.796, "c": 6}, "sites": [["K", "4d", 0, 0.5, 0.25], ["K", "8h", 0.0884, 0.2165, 0], ["K", "8h", 0.2752, 0.4075, 0], ["Se", "4e", 0, 0, 0.2979], ["Se", "8h", 0.1545, 0.6562, 0]], "relaxed_in": "r²SCAN+rVV10", "starting_structure": "a calculated one from the Materials Project"}, "ground_state": {"method": "r²SCAN+rVV10", "program": "our DFT code", "energy_above_hull_meV_per_atom": 0, "magnetic_order": "none"}, "notes_on_the_results": {"notes": ["The highest energy at which K 3p holds most of the states is −13.03 eV, and the next band begins 1.75 eV above that.", "The remaining notes are on the crystal's structure and ground state.", "At its size, the gap in r²SCAN+rVV10 is typically 20 to 40% too narrow, by our tests, and can be under half the real one."]}, "run_times": {"this_property": ["Our DFT code, r²SCAN+rVV10 single point with density of states (16 atoms, 5×5×5 k-mesh, 10×10×10 k-mesh for the density of states): 42 s on 16 vCPUs (AMD EPYC)."]}}